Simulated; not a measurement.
{"formula": "Li3CrH6", "space_group": "R-3c", "property": "magnetic ground state among collinear orders", "method": {"name": "r²SCAN", "program": "dft", "known_error": "On insulators without a U in our tests, it told rightly whether a magnet has a net moment or is an antiferromagnet in 124 of 135, missed measured ordered moments by 0.4 μB on average, and gave an order to 9 of 22 that really have none. Its competing phases and elements may have used any of our builds. Put on one zero, their energies agreed within 0.13 meV per atom in nine of ten, but about one magnetic run in fifty ended in another state."}, "notes": ["The moments are spins alone, and a site's is that within a sphere whose radius is about 0.4 of its atom's shortest bond."], "caution": "Some of these results are doubtful; see the notes after them.", "structure": {"cell": {"a": 8.019, "c": 9.655}, "sites": [["Li", "18e", 0.3041, 0, 0.25], ["Cr", "6b", 0, 0, 0], ["H", "36f", 0.0597, 0.2027, 0.4065]], "relaxed_in": "r²SCAN", "starting_structure": "a calculated one from the Alexandria database"}, "values": {"magnetic_order": "antiferromagnetic", "kind_of_order_is_decided_in_this_method": true, "net_moment_μB_per_formula_unit": 0.0, "site_moments_μB": {"Cr": [2.08, -2.08]}, "list_of_orders": [{"order": "the ground state's order (spins opposed in half of the Cr–Cr pairs at 4.83 Å, half at 4.90 Å and all at 5.64 Å)", "energy_meV_per_magnetic_atom": -13.7}, {"order": "spins opposed in all of the Cr–Cr pairs at 4.83 Å, 1/3 at 4.90 Å and 2/3 at 5.64 Å", "energy_meV_per_magnetic_atom": -11.8}, {"order": "spins opposed in none of the Cr–Cr pairs at 4.83 Å, 2/3 at 4.90 Å and 2/3 at 5.64 Å", "energy_meV_per_magnetic_atom": -9.2}, {"order": "spins opposed in all of the Cr–Cr pairs at 4.83 Å, all at 4.90 Å and none at 5.64 Å", "energy_meV_per_magnetic_atom": -8.1}, {"order": "parallel spins", "energy_meV_per_magnetic_atom": 0}]}, "ground_state": {"method": "r²SCAN", "program": "dft", "energy_above_hull_meV_per_atom": 23}, "notes_on_the_results": {"notes": ["By their coarse meshes of k-points, the list's energies can be several meV off.", "The crystal lies 23 meV per atom above another structure of this formula, one from our own calculations in space group R-3.", "Spins are opposed in half of the Cr–Cr pairs at 4.83 Å and in half at 4.90 Å. The spins form (001) layers 1.6 Å apart, two up and two down.", "This is the lowest state found from seven collinear starts. The list's distances and energies, per Cr, are from rougher runs with fewer k-points, on the structure relaxed from parallel spins. With the full k-points, and relaxed only where that promised a gain, this state lies 13.7 meV per Cr below parallel spins. Relaxing this order promised next to no gain, so its structure is the one to which the parallel start relaxed. The list leaves out further states, from −7.3 up.", "Without a U, the gap in r²SCAN of a compound with moments on an open d shell can be several times too narrow."]}}